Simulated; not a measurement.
{"formula": "CaScAlSiO6", "space_group": "C2", "property": "Seebeck coefficient against doping and temperature", "of": {"carriers": "holes"}, "method": {"name": "Boltzmann equation at a constant relaxation time, on r²SCAN's bands with spin–orbit coupling", "program": "The DFT code and BoltzTraP2 26.3.1", "known_error": "In our only tests with gaps over 1 eV in r²SCAN, on three oxides and TiCoSb, whose gaps reach 2.2 eV, it fell short of all 14 measured coefficients, typically by a third."}, "notes": ["BoltzTraP2 interpolated the bands from 85 k-points that symmetry leaves distinct, and misses further points near the edges by about 1 meV.", "Each mass is that of one parabolic band with as many holes and the same conductivity or Seebeck coefficient.", "The values without an axis are for grains of all orientations side by side. In so low a symmetry the axes are the conductivity's principal ones, which are found anew at each doping and temperature.", "While one sign of carrier conducts, the coefficient depends on how the relaxation time changes with energy, and not on its length. The second set of values has scattering in proportion to the density of states, which in doped crystals missed measurements by more, nearly always falling short, and sometimes had the wrong sign.", "Doping only moves the Fermi level in the static crystal's bands, which is crude at 10²¹ per cm³. Phonon drag and polarons are left out, and whether the crystal can be so doped or so heated isn't calculated.", "The remaining notes are on the crystal's structure and ground state.", "The gap in r²SCAN is typically 20 to 30% too narrow, by our tests."], "caution": "Some of these results are doubtful; see the notes after them.", "values": {"net_doping_per_cm3": [1e+18, 1e+19, 1e+20, 1e+21], "seebeck_coefficient_microvolt_per_K": {"300 K": [757, 558, 361, 167], "600 K": [796, 598, 399, 197], "900 K": [817, 619, 420, 219]}, "seebeck_coefficient_with_scattering_by_density_of_states_microvolt_per_K": {"300 K": [728, 530, 334, 162], "600 K": [828, 630, 432, 240], "900 K": [858, 659, 461, 263]}, "seebeck_coefficient_by_axis_microvolt_per_K": {"best conducting": {"300 K": [749, 551, 353, 163], "600 K": [795, 597, 398, 197], "900 K": [814, 615, 417, 216]}, "second": {"300 K": [749, 551, 353, 159], "600 K": [793, 595, 396, 195], "900 K": [820, 622, 424, 224]}, "third": {"300 K": [784, 585, 386, 184], "600 K": [802, 603, 404, 199], "900 K": [819, 621, 422, 219]}}, "conductivity_over_relaxation_time_1e18_per_ohm_m_s": {"300 K": [0.0022, 0.022, 0.22, 1.9], "600 K": [0.0015, 0.015, 0.14, 1.3], "900 K": [0.0012, 0.012, 0.12, 1.1]}, "conductivity_over_relaxation_time_by_axis_1e18_per_ohm_m_s": {"best conducting": {"300 K": [0.003, 0.03, 0.29, 2.5], "600 K": [0.0019, 0.019, 0.19, 1.7], "900 K": [0.0015, 0.015, 0.15, 1.4]}, "second": {"300 K": [0.0022, 0.022, 0.21, 1.8], "600 K": [0.0014, 0.014, 0.14, 1.2], "900 K": [0.0011, 0.011, 0.11, 1.0]}, "third": {"300 K": [0.0015, 0.015, 0.15, 1.4], "600 K": [0.0011, 0.011, 0.11, 1.0], "900 K": [0.00089, 0.0089, 0.088, 0.83]}}, "fermi_level_below_the_valence_band_top_eV": {"300 K": [-0.18, -0.12, -0.06, 0.01], "600 K": [-0.4, -0.28, -0.16, -0.03], "900 K": [-0.63, -0.45, -0.27, -0.09]}, "conductivity_mass_in_electron_masses": {"300 K": [13, 13, 13, 15], "600 K": [19, 19, 19, 21], "900 K": [24, 24, 24, 26]}, "seebeck_mass_in_electron_masses": {"300 K": [7.7, 7.7, 7.7, 7.2], "600 K": [5.2, 5.2, 5.2, 4.7], "900 K": [4.1, 4.1, 4.1, 3.8]}, "highest_power_factor_over_relaxation_time_1e10_W_per_m_K2_s": {"300 K": 5.4, "600 K": 5.2, "900 K": 5.2}, "doping_at_that_power_factor_per_cm3": {"300 K": 8e+20, "600 K": 1e+21, "900 K": 1e+21}, "seebeck_coefficient_at_that_power_factor_microvolt_per_K": {"300 K": 189, "600 K": 197, "900 K": 219}, "gap_of_these_bands_eV": 5.34}, "structure": {"cell": {"a": 9.913, "b": 8.987, "c": 5.466, "beta": 106.07}, "sites": [["Ca", "2a", 0, 0, 0], ["Ca", "2b", 0, 0.3779, 0.5], ["Sc", "2a", 0, 0.5903, 0], ["Sc", "2b", 0, 0.7828, 0.5], ["Al", "4c", 0.2109, 0.094, 0.5172], ["Si", "4c", 0.2071, 0.2777, 0.0146], ["O", "4c", 0.1062, 0.5935, 0.3822], ["O", "4c", 0.121, 0.7755, 0.8963], ["O", "4c", 0.1291, 0.9283, 0.4081], ["O", "4c", 0.1386, 0.4386, 0.9254], ["O", "4c", 0.146, 0.1709, 0.7626], ["O", "4c", 0.1475, 0.2117, 0.2439]], "relaxed_in": "r²SCAN", "starting_structure": "a calculated one from the Alexandria database"}, "ground_state": {"method": "r²SCAN", "program": "dft", "energy_above_hull_meV_per_atom": 12, "magnetic_order": "none"}, "notes_on_the_results": {"notes": ["The holes are so heavy that they may hop rather than move in bands, which the calculation assumes.", "The bands have a gap of 5.34 eV, against a gap of 5.35 eV without spin–orbit coupling.", "Within 0.3 eV of their top, the valence bands have maxima at Γ (one valley) and at the zone-boundary point k = (1, 0, 0) (one valley, 0.23 eV lower). Here k is in the reciprocal axes of the conventional cell. Valleys with a barrier of under 15 meV between them count as one.", "The highest power factor is sought among the dopings of 10¹⁷ to 10²¹ per cm³ that give the coefficient the carriers' own sign, and leave the Fermi level within 0.5 eV of the gap. At 600 and 900 K it is still rising at one of those limits."]}, "run_times": {"this_property": ["r²SCAN+SOC single point with band energies, 2 runs (20 atoms, 45 k-points): 53 s (bands at 74 k-points) and 66 s (bands at 51 k-points) on 16 vCPUs (AMD EPYC).", "BoltzTraP2, band interpolation and Boltzmann transport (20 atoms, 32 bands, 85 irreducible k-points): 8 s on 4 vCPUs (AMD EPYC).", "BoltzTraP2, band interpolation and search for valleys (20 atoms, 32 bands, 85 irreducible k-points): 2 s on 4 vCPUs (AMD EPYC).", "Together these used 32 vCPU-minutes."]}}